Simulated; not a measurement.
{"formula": "Y10NiAl3", "space_group": "P6_3/mmc", "property": "pair of antisites", "of": {"defect": "Al and Y on each other's sites", "charge": 0}, "method": {"name": "r²SCAN supercell, relaxed in a fixed cell", "program": "dft", "known_error": "It wasn't checked against measurement; in our tests larger cells changed it by up to 0.52 eV, and may change it by more where the two atoms aren't neighbours or leave their sites."}, "notes": ["Two nearby atoms of unlike elements, from among Al, Ni and Y, were exchanged in a ferromagnetic supercell of 56 atoms that repeats every 9.7 Å, and all atoms were relaxed in the fixed cell.", "An element's sites are numbered in the order in which the structure lists them."], "caution": "The crystal's structure or ground state is in some doubt; see the notes after the results.", "structure": {"cell": {"a": 9.696, "c": 9.453}, "sites": [["Y", "2a", 0, 0, 0], ["Y", "6h", 0.5438, 0.0876, 0.25], ["Y", "12k", 0.2076, 0.4152, 0.0641], ["Ni", "2c", "1/3", "2/3", 0.25], ["Al", "6h", 0.883, 0.766, 0.25]], "relaxed_in": "r²SCAN", "starting_structure": "a calculated one from the Materials Cloud three-dimensional crystals database, as copied in the data set Massive Atomic Diversity"}, "values": {"energy_to_exchange_two_nearby_atoms_eV": 0.87}, "ground_state": {"method": "r²SCAN", "program": "dft", "energy_above_hull_meV_per_atom": 4, "magnetic_order": "ferromagnetic", "kind_of_order_is_decided_in_this_method": false}, "notes_on_the_results": {"notes": ["The cheapest pair that stays exchanged is Al–Y1 (3.07 Å), whose exchange takes 0.87 eV.", "The mean distance to the atoms that were nearest to each site goes from 3.24 to 3.26 Å with Y on Al's site (3 Al and 5 Y, which end at 3.03 to 3.52 Å) and from 3.07 to 2.94 Å with Al on Y1's site (1 Y and 5 Al, which end at 2.76 to 3.03 Å).", "It changes the crystal's net moment by −1.65 μB.", "A learned potential (PET-OMat) gave DFT its first guesses, and found no other low minimum by pushing the atoms around this pair, leaving aside any in which it goes back. Also relaxed: Al–Ni (4.92 Å), 0.30 eV higher; Al–Y2 (3.16 Å), 0.68 eV higher; Al–Y3 (3.34 Å), 0.71 eV higher; Al–Y3 (3.50 Å), 0.89 eV higher; Ni–Y3 (5.73 Å), 3.18 eV higher; Ni–Y2 (5.16 Å) from its first guess, 3.74 eV higher; Ni–Y2 (5.16 Å) from a pushed guess, 3.77 eV higher. Part of that comparison is only on the relaxation's coarser k-points. Ni–Y3 (2.75 Å) and Ni–Y2 (3.54 Å) don't count, since on relaxing one of the two atoms goes back to its own site. A further pair was relaxed only with that potential, which puts Ni–Y1 (6.08 Å) higher, though it can misrank them.", "The remaining notes are on the crystal's structure and ground state.", "The magnetic order is undecided, since the lowest states are too close to rank with confidence. DFT often gives a metal weak moments that the real one lacks, so this one's may not be real."]}, "run_times": {"this_property": ["The learned potential PET-OMat, relaxations of a supercell with an antisite pair, 2 runs (56 atoms): 34 s (8 defect positions) and 39 s (2 defect positions) on 16 vCPUs (Intel Xeon).", "r²SCAN relaxation in a fixed cell, 13 runs (56 atoms, 18 k-points, spin-polarised): from 3.5 min (4 steps) to 18 min (16 steps) on 16 vCPUs (Intel Xeon), summing to 1.8 h.", "r²SCAN single point, 16 runs (spin-polarised): from 33 s (28 atoms, 36 k-points) to 11 min (56 atoms, 18 k-points) on 16 vCPUs, summing to 74 min.", "Together these used 50 vCPU-hours.", "Its runs, timed or not, include those on the perfect crystal."]}}